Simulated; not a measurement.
{"formula": "CuIn2PS2", "space_group": "I-4m2", "property": "surface energy and band edges", "of": {"face": "(0 0 1)", "termination": "half a plane of Cu, with S at 1.17 Å beneath it as cut"}, "method": {"name": "r²SCAN on a slab, with HSE06 for the band edges that are marked so", "program": "dft", "known_error": "In our tests on ten faces, ionisation energies were on average 0.4 eV off in HSE06 and 0.8 in r²SCAN, and up to 1.1 and 1.7 too low (MgO), and seven faces' affinities 0.3 and 0.4 eV off on average, and up to 0.9 and 1.2; the surface energy is untested."}, "notes": ["The cut leaves half of one plane on each side, and a face that ends in a whole plane can have very different values.", "The cut breaks 12.3 Cu–S (2.33 Å) bonds per nm², for the two new faces together.", "The slab is bare and stoichiometric. A learned potential (PET-OMat) chose its cut and starting positions, from which r²SCAN relaxed it, with its middle held. A reconstruction may have been missed.", "The remaining notes are on the crystal's structure and ground state.", "r²SCAN puts Cu's and Ag's filled d levels too high, so such a compound's gap is typically 0.6 to 1.1 eV too narrow, and can close."], "caution": "Some of these results are doubtful; see the notes after them.", "structure": {"cell": {"a": 4.039, "c": 16.707}, "sites": [["Cu", "2a", 0, 0, 0], ["In", "4e", 0, 0, 0.3409], ["P", "2c", 0, 0.5, 0.25], ["S", "4f", 0, 0.5, 0.5699]], "relaxed_in": "r²SCAN", "starting_structure": "a calculated one, made by putting other elements into a structure from the Materials Project or the Crystallography Open Database and relaxing it with the learned potential PET-OMat", "slab": {"atoms": 36, "thickness_A": 25.1, "surface_cell": {"a": 5.71, "b": 5.71, "gamma": 90.0}}}, "values": {"surface_energy_J_per_m2": 0.29, "ionisation_energy_eV": 5.07, "electron_affinity_eV": 4.85, "ionisation_energy_hse06_eV": 5.65, "electron_affinity_hse06_eV": 4.67, "gap_at_face_eV": 0.22, "tensile_surface_stress_averaged_over_directions_N_per_m": -0.2, "outer_atoms_move_out_from_slab_middle_A": {"Cu": -1.04}}, "ground_state": {"method": "r²SCAN", "program": "dft", "energy_above_hull_meV_per_atom": 16, "magnetic_order": "none"}, "notes_on_the_results": {"notes": ["Relaxing moves Cu atoms by up to 1.0 Å, so the values are of a face that has rearranged, and may no longer end as it was cut."]}, "run_times": {"this_property": ["The learned potential PET-OMat, first guess at the structure, which DFT may not use (6 atoms): 8 s on 4 vCPUs (AMD EPYC).", "The learned potential PET-OMat, screening and relaxations of candidate slabs, 3 runs (at most 128 atoms): from 29 s (1 face) to 5.8 min (13 faces) on 16 vCPUs, summing to 7.2 min.", "r²SCAN relaxation in a fixed cell, 7 runs (cell with vacuum): from 16 s (24 atoms, 16 k-points, 4 steps) to 1.9 min (54 atoms, 12 k-points, 7 steps) on 16 vCPUs (AMD EPYC), summing to 6.2 min.", "r²SCAN single point, 7 runs: from 16 s (24 atoms, 9 k-points, cell with vacuum) to 69 s (36 atoms, 10 k-points, cell with vacuum) on 4 vCPUs (AMD EPYC), summing to 3.6 min.", "r²SCAN single point, 6 runs: from 18 s (36 atoms, 25 k-points, cell with vacuum) to 2.6 min (54 atoms, 56 k-points, cell with vacuum) on 16 vCPUs (AMD EPYC), summing to 6.0 min.", "r²SCAN single point with band energies, 3 runs (cell with vacuum): from 45 s (36 atoms, 25 k-points, bands at 28 k-points) to 3.8 min (54 atoms, 56 k-points, bands at 21 k-points) on 16 vCPUs (AMD EPYC), summing to 6.3 min.", "r²SCAN single point with band energies (6 atoms, 147 k-points, bands at 1 k-point): 7 s on 4 vCPUs (AMD EPYC).", "HSE06 single point with band energies, 2 runs (6 atoms, 147 k-points): 25 s (bands at 1 k-point) and 25 s (bands at 3 k-points) on 16 vCPUs (AMD EPYC).", "HSE06 single point, 4 runs: from 17 s (6 atoms, 147 k-points) to 33 min (36 atoms, 6 k-points, cell with vacuum) on 16 vCPUs (AMD EPYC), summing to 67 min.", "Together these used 25 vCPU-hours.", "These runs were for 3 cuts of its faces together."]}}